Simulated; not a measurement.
{"formula": "Ga7AlO12", "space_group": "P-1", "property": "phonon spectrum", "method": {"name": "harmonic phonons by finite displacements in r²SCAN", "program": "The DFT code for the forces and phonopy 4.13 for the interpolation, with our own scripts for the force constants and sums", "known_error": "In our tests of r²SCAN on insulators without moments, the highest optical frequency at Γ, without any longitudinal shift, was typically 1.3% from the measured one (91 crystals) and the entropy at 298 K 1.2% (62), with nine in ten within about 6 and 4%, but one soft polar mode was 30% too low."}, "notes": ["The force constants are from frozen waves at 8 distinct wavevectors, on a superlattice that is at least 14 Å across.", "The LO–TO splitting is from Born charges and ε∞ found by perturbation theory with r²SCAN.", "The optical frequencies at Γ are without the shift of the longitudinal modes.", "The sums over the modes are given whether or not the crystal survives to each temperature, and leave out anharmonicity and thermal expansion.", "An instability between the calculated wavevectors could be missed, as could a weak one to a uniform strain.", "The Debye temperature is that of a Debye spectrum with the same mean frequency, and can lie far from the usual one, which rests on the sound waves.", "The dispersion's lines are in the reciprocal axes of the conventional cell, and run from Γ up to the wave that doubles the primitive cell. A point with * is interpolated, which is least sure for the lowest branches, and can make a real mode imaginary. At ζ = 0 the longitudinal modes have their shift for that direction. Only the lowest and the highest modes are listed, and … stands for the rest.", "Wavevectors q are in the reciprocal axes of the conventional cell.", "The remaining notes are on the crystal's structure and ground state.", "The gap in r²SCAN is typically 20 to 30% too narrow, by our tests."], "values": {"has_imaginary_modes": false, "highest_frequency_cm-1": 813, "optical_frequencies_at_gamma_cm-1": [115, 117, 131, 133, 142, 145, 146, 148, 153, 154, 158, 158, 161, 161, 171, 177, 180, 184, 186, 194, 197, 199, 201, 206, 208, 210, 214, 220, 225, 228, 241, 242, 253, 253, 262, 267, 274, 279, 284, 287, 293, 295, 298, 305, 306, 315, 321, 326, 327, 332, 333, 335, 342, 356, 358, 360, 370, 370, 381, 383, 399, 411, 413, 415, 425, 429, 432, 440, 446, 447, 450, 457, 459, 468, 471, 475, 478, 493, 497, 532, 534, 539, 554, 556, 575, 583, 597, 607, 619, 620, 626, 631, 633, 648, 650, 661, 665, 675, 678, 678, 688, 688, 688, 699, 707, 713, 716, 719, 730, 740, 743, 748, 751, 752, 765, 773, 773], "highest_longitudinal_frequency_at_gamma_cm-1": 805, "frequencies_at_zone_boundary_cm-1": {"q = (0, 1/2, 1/2)": [72, 87, 89, 90, 111, 112, 116, 127, 131, 143, 147, 147, 150, 155, 157, 161, 165, 171, 177, 179, 183, 191, 192, 199, 200, 201, 203, 215, 218, 221, 222, 229, 234, 239, 245, 249, 258, 260, 266, 268, 277, 280, 295, 298, 301, 305, 305, 309, 320, 321, 324, 326, 333, 338, 338, 356, 357, 361, 366, 367, 377, 384, 387, 395, 407, 408, 419, 422, 433, 437, 442, 444, 444, 455, 456, 462, 466, 475, 480, 482, 484, 509, 519, 525, 541, 577, 580, 586, 595, 603, 616, 620, 624, 627, 634, 637, 646, 655, 655, 656, 658, 668, 673, 683, 689, 697, 711, 720, 729, 733, 733, 741, 742, 746, 749, 749, 756, 765, 767, 802], "q = (1/2, 0, 0)": [78, 81, 106, 107, 130, 132, 134, 135, 137, 146, 147, 154, 154, 156, 160, 160, 164, 165, 167, 171, 177, 177, 186, 188, 196, 200, 204, 211, 216, 218, 229, 229, 237, 238, 239, 242, 250, 257, 263, 279, 280, 284, 284, 295, 298, 301, 307, 313, 314, 322, 326, 330, 333, 338, 343, 350, 357, 359, 369, 372, 375, 377, 383, 396, 401, 403, 418, 420, 429, 436, 438, 442, 451, 453, 453, 455, 466, 472, 472, 490, 504, 515, 542, 542, 556, 567, 572, 576, 593, 600, 609, 611, 624, 626, 636, 636, 650, 651, 660, 662, 672, 673, 684, 687, 697, 702, 709, 711, 724, 726, 726, 726, 739, 743, 749, 752, 752, 755, 791, 798], "q = (0, 1/2, 0)": [80, 81, 104, 104, 127, 130, 134, 134, 136, 137, 147, 149, 154, 154, 155, 158, 168, 169, 175, 175, 180, 184, 189, 190, 198, 199, 202, 212, 215, 216, 222, 227, 228, 229, 242, 248, 259, 261, 264, 268, 269, 287, 292, 296, 302, 306, 312, 317, 319, 326, 329, 332, 335, 340, 345, 347, 352, 359, 361, 365, 378, 382, 387, 391, 402, 416, 422, 423, 431, 436, 438, 445, 452, 452, 453, 464, 470, 470, 482, 483, 508, 511, 518, 524, 534, 538, 580, 581, 607, 611, 612, 615, 627, 630, 631, 636, 648, 649, 665, 667, 674, 676, 678, 678, 694, 697, 710, 713, 726, 729, 737, 738, 741, 744, 751, 754, 756, 756, 782, 782], "q = (1/2, 0, 1/2)": [80, 82, 96, 104, 107, 119, 120, 128, 131, 133, 138, 144, 151, 156, 158, 166, 168, 170, 175, 175, 177, 192, 194, 199, 200, 203, 205, 209, 219, 222, 225, 232, 238, 243, 243, 252, 262, 263, 264, 270, 281, 284, 284, 294, 297, 299, 305, 312, 320, 323, 323, 333, 335, 338, 342, 356, 359, 362, 365, 370, 370, 372, 379, 388, 400, 401, 410, 422, 431, 433, 438, 439, 448, 455, 462, 464, 467, 468, 480, 482, 490, 503, 535, 539, 540, 563, 564, 582, 600, 609, 618, 623, 627, 628, 637, 642, 651, 654, 656, 656, 657, 671, 681, 691, 706, 709, 710, 715, 719, 722, 731, 731, 734, 742, 747, 752, 756, 760, 761, 813], "q = (0, 0, 1/2)": [81, 82, 90, 93, 126, 128, 132, 132, 138, 146, 146, 148, 153, 155, 164, 166, 170, 170, 174, 176, 181, 182, 186, 186, 201, 201, 204, 206, 208, 208, 221, 228, 229, 238, 245, 251, 259, 263, 264, 279, 281, 284, 286, 293, 305, 305, 313, 317, 318, 322, 327, 327, 338, 342, 346, 347, 353, 354, 368, 370, 373, 381, 382, 383, 409, 410, 415, 425, 425, 435, 436, 441, 452, 456, 462, 465, 466, 467, 477, 492, 497, 508, 523, 523, 544, 546, 569, 572, 608, 609, 614, 615, 629, 634, 637, 640, 650, 654, 665, 666, 674, 675, 683, 684, 695, 696, 707, 710, 723, 730, 734, 735, 739, 741, 747, 752, 757, 761, 780, 788], "q = (1/2, 1/2, 0)": [85, 93, 111, 113, 116, 124, 124, 130, 135, 144, 146, 146, 149, 154, 158, 162, 168, 168, 171, 177, 181, 188, 190, 194, 197, 202, 203, 206, 212, 214, 225, 225, 234, 241, 242, 242, 253, 262, 264, 267, 269, 280, 290, 291, 300, 306, 307, 308, 311, 318, 319, 324, 327, 332, 341, 342, 352, 359, 372, 377, 384, 390, 401, 405, 411, 419, 420, 426, 431, 433, 438, 439, 443, 448, 458, 463, 469, 471, 481, 487, 510, 526, 529, 538, 541, 555, 560, 583, 602, 605, 618, 621, 625, 628, 634, 644, 650, 651, 658, 661, 669, 671, 675, 679, 685, 688, 713, 716, 719, 724, 731, 733, 734, 744, 750, 754, 761, 773, 780, 788], "q = (1/2, 1/2, 1/2)": [93, 95, 106, 110, 125, 130, 133, 134, 136, 139, 144, 146, 151, 152, 154, 158, 164, 167, 171, 177, 179, 185, 188, 192, 196, 197, 210, 212, 213, 220, 227, 229, 232, 236, 237, 248, 249, 258, 262, 268, 273, 274, 288, 290, 303, 304, 312, 312, 315, 322, 324, 330, 335, 340, 342, 346, 354, 360, 373, 374, 378, 385, 390, 396, 399, 412, 420, 422, 431, 431, 441, 441, 450, 451, 454, 455, 465, 470, 482, 482, 501, 519, 536, 537, 560, 565, 584, 586, 591, 594, 606, 609, 621, 624, 628, 633, 649, 651, 661, 664, 673, 674, 678, 682, 696, 702, 713, 715, 722, 724, 728, 734, 742, 745, 748, 752, 755, 755, 786, 797]}, "dispersion_cm-1": {"(ζ, 0, 0)": {"ζ = 0": [0, 0, 0, 115, 117, 131, 133, 142, 145, 146, 148, 153, 154, 158, 158, 161, 162, "…", 752, 765, 770, 773, 799], "ζ = 1/4*": [40, 58, 87, 109, 121, 125, 132, 139, 142, 145, 147, 149, 152, 156, 159, "…", 751, 754, 765, 785, 798], "ζ = 1/2": [78, 81, 106, 107, 130, 132, 134, 135, 137, 146, 147, 154, 154, 156, 160, "…", 752, 752, 755, 791, 798]}, "(0, ζ, 0)": {"ζ = 0": [0, 0, 0, 115, 117, 131, 133, 142, 145, 146, 148, 153, 154, 158, 158, 161, 162, "…", 752, 765, 772, 773, 775], "ζ = 1/4*": [41, 55, 83, 114, 122, 126, 128, 136, 141, 142, 146, 151, 152, 156, 159, "…", 753, 759, 764, 779, 780], "ζ = 1/2": [80, 81, 103, 104, 127, 130, 134, 135, 136, 137, 147, 149, 154, 154, 155, "…", 754, 756, 756, 782, 782]}, "(0, 0, ζ)": {"ζ = 0": [0, 0, 0, 115, 117, 131, 133, 142, 145, 146, 148, 153, 154, 158, 159, 161, 161, "…", 752, 765, 772, 773, 781], "ζ = 1/4*": [42, 49, 71, 115, 119, 121, 127, 138, 141, 147, 149, 151, 154, 160, 162, "…", 752, 757, 767, 778, 785], "ζ = 1/2": [81, 82, 90, 93, 126, 128, 132, 132, 138, 146, 146, 148, 153, 155, 164, "…", 752, 757, 761, 780, 788]}}, "density_of_states": {"bin_width_cm-1": 50, "percent_of_modes": [0, 2, 8, 11, 9, 7, 9, 7, 7, 7, 4, 3, 7, 7, 8, 4, 0]}, "mean_frequency_cm-1": 406, "mean_frequency_by_element_cm-1": {"Ga": 248, "Al": 403, "O": 499}, "debye_temperature_of_the_mean_frequency_K": 779, "widest_gap_cm-1": 0, "zero_point_energy_meV_per_atom": 75.6, "vibrational_free_energy_meV_per_atom": {"50 K": 75, "100 K": 75, "200 K": 68, "298 K": 54, "600 K": -21, "1000 K": -175}, "vibrational_entropy_J_per_K_mol_atoms": {"50 K": 0.6, "100 K": 3.2, "200 K": 9.9, "298 K": 16.2, "600 K": 30.7, "1000 K": 42.7}, "isochoric_heat_capacity_J_per_K_mol_atoms": {"50 K": 1.7, "100 K": 6.2, "200 K": 13.6, "298 K": 17.9, "600 K": 22.7, "1000 K": 24.1}, "isochoric_specific_heat_at_298_K_J_per_g_K": 0.507, "mean_on_site_force_constant_N_per_m": {"Ga": 337, "Al": 289, "O": 268}, "rms_displacement_along_one_axis_at_298_K_Å": {"Ga": 0.063, "Al": 0.062, "O": 0.071}, "rms_displacement_along_one_axis_at_0_K_Å": {"Ga": 0.036, "Al": 0.043, "O": 0.052}, "rms_displacement_by_axis_at_298_K_Å": {"Ga": {"a": 0.063, "b": 0.063, "c": 0.062}, "Al": {"a": 0.061, "b": 0.062, "c": 0.063}, "O": {"a": 0.071, "b": 0.071, "c": 0.07}}}, "structure": {"cell": {"a": 7.48, "b": 7.593, "c": 8.363, "alpha": 72.73, "beta": 75.3, "gamma": 67.4}, "sites": [["Ga", "2i", 0.0273, 0.291, 0.2881], ["Ga", "2i", 0.0935, 0.0899, 0.7048], ["Ga", "2i", 0.1635, 0.6586, 0.0444], ["Ga", "2i", 0.2259, 0.4576, 0.4614], ["Ga", "2i", 0.2768, 0.0415, 0.0368], ["Ga", "2i", 0.3427, 0.8434, 0.4545], ["Ga", "2i", 0.4102, 0.4113, 0.7969], ["Al", "2i", 0.4709, 0.21, 0.2102], ["O", "2i", 0.0376, 0.3103, 0.5267], ["O", "2i", 0.0516, 0.276, 0.0557], ["O", "2i", 0.1235, 0.8831, 0.618], ["O", "2i", 0.1249, 0.8677, 0.1315], ["O", "2i", 0.197, 0.4721, 0.6954], ["O", "2i", 0.2207, 0.4358, 0.2195], ["O", "2i", 0.2924, 0.0622, 0.2753], ["O", "2i", 0.3099, 0.0189, 0.8047], ["O", "2i", 0.3752, 0.6338, 0.3697], ["O", "2i", 0.3802, 0.6229, 0.878], ["O", "2i", 0.4496, 0.2231, 0.4359], ["O", "2i", 0.4619, 0.1936, 0.9779]], "relaxed_in": "r²SCAN", "starting_structure": "an ordered model of a disordered alloy, made by putting other elements into a structure from the Materials Project or the Crystallography Open Database and relaxing it with the learned potential PET-OMat"}, "ground_state": {"method": "r²SCAN", "program": "dft", "energy_above_hull_meV_per_atom": 2, "magnetic_order": "none"}, "notes_on_the_results": {"notes": ["The zone's boundary is listed only where a wave doubles the cell. The softest mode there has 78% of its kinetic energy on Ga and 19% on O.", "The spectrum has no gap wider than 6 cm⁻¹."]}, "run_times": {"this_property": ["r²SCAN single point, 541 runs: from 23 s (40 atoms, 4×4×4 k-mesh) to 74 s (80 atoms, 32 k-points) on 16 vCPUs (AMD EPYC), summing to 7.7 h.", "r²SCAN DFPT permittivity and Born charges with their ground state (40 atoms, 3×3×3 k-mesh, further k-points of its own for the field's response): 1.9 min on 16 vCPUs (AMD EPYC).", "phonopy, phonon spectrum and thermal properties from given force constants (40 atoms): 69 s on 4 vCPUs (Intel Xeon).", "phonopy, phonon density of states from given force constants (40 atoms): 21 s on 4 vCPUs (Intel Xeon).", "phonopy, phonon dispersion from given force constants (40 atoms): 2 s on 4 vCPUs (Intel Xeon).", "Together these used 124 vCPU-hours."]}}